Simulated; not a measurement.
{"formula": "Bi3TaO7", "space_group": "P-1", "property": "point defect", "of": {"defect": "W on Ta's site", "site": ["Ta", "1b", 0, 0, 0.5]}, "method": {"name": "HSE06 supercell at one k-point, with the atoms held where r²SCAN left them after a search in PBEsol, and corrected for its size", "program": "VASP 6.6.1, with our DFT code for the band gap and the permittivities, and pydefect 0.10.1 for the correction"}, "notes": ["Charges from +1 to −1 were calculated, in a supercell of 66 atoms whose images lie 10.0 Å apart. There, at one mean-value k-point, away from Γ, VASP relaxed twelve defect structures with PBEsol, and then, with r²SCAN, the best at each charge that the defect held. A relaxation stops, often at its first step in the second functional, once it is predicted to gain under 4 meV more in the first or 8 meV in the second, and that gain is counted. One that runs out of steps may have up to 50 meV left. The size correction (after Kumagai and Oba) uses a static permittivity of 40 to 120 by axis. Of two sites it is on the one that is lowest at a charge of +1, by 0.10 eV in PBEsol. Its other charges were started only there, and on another site its levels may differ.", "Where W has a partly filled d or f shell, its levels are less sure, since its structures and spins come from semilocal functionals, and a hybrid too can misplace such a shell.", "Only the nearest neighbours are listed, so longer bonds may be left out.", "In such a compound of Bi and Ta, HSE06's gap may be too wide as well as too narrow, and the levels' depths err with it.", "The remaining notes are on the crystal's structure and ground state.", "With spin–orbit coupling a gap in r²SCAN is usually too narrow, so it needn't be nearer the real one than the gap without."], "caution": "Some of these results are doubtful; see the notes after them.", "structure": {"cell": {"a": 6.668, "b": 6.979, "c": 7.626, "alpha": 73.2, "beta": 88.99, "gamma": 75.71}, "sites": [["Bi", "2i", 0.2596, 0.4903, 0.3798], ["Bi", "2i", 0.267, 0.5361, 0.8718], ["Bi", "2i", 0.4866, 0.0135, 0.7562], ["Ta", "1a", 0, 0, 0], ["Ta", "1b", 0, 0, 0.5], ["O", "2i", 0.0894, 0.9333, 0.7672], ["O", "2i", 0.1055, 0.6987, 0.1249], ["O", "2i", 0.1008, 0.6979, 0.5294], ["O", "2i", 0.2748, 0.0418, 0.4347], ["O", "2i", 0.2743, 0.0522, 0.0319], ["O", "2i", 0.4734, 0.3346, 0.1298], ["O", "2i", 0.4743, 0.3807, 0.689]], "relaxed_in": "r²SCAN", "starting_structure": "a guess, made by putting other elements into another crystal's structure, and relaxing or resizing it with learned potentials"}, "values": {"host_band_gap_eV": 3.73, "stable_charges": null, "transition_levels": [{"charges": "+1/0", "above_valence_band_eV": 2.65, "below_conduction_band_eV": 1.08}, {"charges": "0/-1", "above_valence_band_eV": null, "below_conduction_band_eV": null}]}, "ground_state": {"method": "r²SCAN", "program": "our DFT code", "energy_above_hull_meV_per_atom": 0, "magnetic_order": "none"}, "notes_on_the_results": {"notes": ["VASP then ran HSE06 on three of the defect's structures and on the perfect cell, with the atoms held. Those are the states that were stable in r²SCAN or might become so, with any other spin that lay lowest in PBEsol but that neither of the two could hold, and the hybrid hasn't tested any other charge. The valence-band top is the perfect cell's highest level, moved by r²SCAN's step from its k-point to the true top, and the gap of 3.7 eV is HSE06's by our DFT code. These values leave out spin–orbit coupling, which narrows the ground state's gap by 0.37 eV.", "The study in r²SCAN has these doubts. At a charge of −1, but for the move of the conduction-band bottom to HSE06's, electrons are bound hardly more deeply than in the perfect crystal, if at all, and may lie on the host. So that charge isn't counted. Whether a charge more negative than 0 is stable isn't known, since that turns on an energy that this method can't give. The hybrid ran only on its structures, so a level beside a charge of −1 isn't settled here either.", "As the Fermi level rises through the gap, the defect's charge seems to go from +1 to 0, then −1. (+1/0) lies 2.65 eV above the valence-band top and 1.08 eV below the conduction-band bottom. (0/−1) isn't settled, and came out 3.70 eV above the valence-band top and 0.03 eV below the conduction-band bottom.", "Counting from the valence-band top, the study from r²SCAN's energies, in the same gap, has (+1/0) at 2.76 eV; (0/−1) at 3.53 eV. Not all of that study's levels are settled.", "At a charge of +1, it has 6 O at 1.89 to 1.97 Å, where Ta had 6 O at 1.96 to 2.02 Å. At a charge of 0, with one unpaired electron and 80% of the atoms' spin on one W, it has 6 O at 1.90 to 2.01 Å, where Ta had 6 O at 1.96 to 2.02 Å. At a charge of −1, it has 6 O at 1.90 to 2.02 Å, where Ta had 6 O at 1.96 to 2.02 Å.", "The remaining notes are on the crystal's structure and ground state.", "Learned potentials relaxed some other structures of this formula and put them higher, and DFT didn't calculate them, so one may still be lower.", "Without spin–orbit coupling, a wide gap in r²SCAN of an oxide of Bi is typically within about 10% of the measured edge of absorption."], "on_the_method": {"known_error": "Twenty donors' levels were 0.13 eV from measured ones on average, but the eight deeper than 0.1 eV were 0.3 off and the worst 1.2."}}, "run_times": {"this_property": ["Our DFT code, r²SCAN single point (22 atoms, 36 k-points): 19 s on 4 vCPUs (AMD EPYC).", "Our DFT code, HSE06 single point with band energies (22 atoms, 18 k-points, bands at 5 k-points): 1.8 min on 16 vCPUs (AMD EPYC).", "Our DFT code, r²SCAN single point with band energies (22 atoms, 75 k-points, bands at 4 k-points): 15 s on 16 vCPUs (Intel Xeon).", "Our DFT code, r²SCAN DFPT Γ-point phonons, permittivity and Born charges with their ground state (22 atoms, 36 k-points, further k-points of its own for the field's response): 92 s on 16 vCPUs (AMD EPYC).", "Our DFT code, r²SCAN DFPT Γ-point phonons with their ground state (22 atoms, 120 k-points): 3.4 min on 16 vCPUs (AMD EPYC).", "pydefect, finite-size charge corrections, 13 runs: 2 to 3 s each on 4 vCPUs (Intel Xeon), summing to 32 s.", "Its runs, timed or not, include those on the perfect crystal, and the semilocal search for the defect's structures."]}}